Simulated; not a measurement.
{"formula": "Sr2Au6SnSi", "space_group": "Pmmn", "property": "plasma frequency and Fermi velocity", "method": {"name": "r²SCAN", "program": "The DFT code and BoltzTraP2 26.3.1", "known_error": "In our tests on 28 metals, its plasma frequencies missed the measured ones by 13% in the median and were mostly too high, most of all in the magnets Fe and FeSn, at 1.7 and 2.6 times the measured."}, "notes": ["BoltzTraP2 interpolated the bands from 1367 irreducible k-points. The sums over the Fermi surface are at 300 K, without spin–orbit coupling. The plasma frequency is Drude's, unscreened. All electrons are taken to have one mean free path λ, which isn't calculated. Correlations that make electrons heavier are left out."], "values": {"plasma_frequency_eV": 4.02, "rms_fermi_velocity_1e5_m_per_s": 6.46, "resistivity_times_mean_free_path_1e-16_ohm_m2": 21.0, "lowest_plasma_frequency_eV": 3.38, "highest_plasma_frequency_eV": 4.86, "resistivity_times_mean_free_path_along_best_axis_1e-16_ohm_m2": 15.3, "resistivity_times_mean_free_path_along_worst_axis_1e-16_ohm_m2": 28.2}, "structure": {"origin_choice": 2, "cell": {"a": 7.017, "b": 9.274, "c": 7.271}, "sites": [["Sr", "4e", 0.25, 0.5207, 0.2276], ["Au", "4e", 0.25, 0.5042, 0.7155], ["Au", "4f", 0.0566, 0.25, 0.5466], ["Au", "4f", 0.5492, 0.25, 0.1184], ["Sn", "2a", 0.25, 0.25, 0.8978], ["Si", "2b", 0.25, 0.75, 0.5837]], "relaxed_in": "r²SCAN", "starting_structure": "a calculated one from the Alexandria database"}, "ground_state": {"method": "r²SCAN", "program": "dft", "energy_above_hull_meV_per_atom": 44, "magnetic_order": "none"}, "notes_on_the_results": {"notes": ["The plasma frequency is 4.86 eV along a, 3.68 along b and 3.38 along c, with a root mean square of 4.02. On their own k-mesh, these sums have 0.35 states per eV and atom at the Fermi level.", "The resistivity times λ is 15.3 × 10⁻¹⁶ Ω m² along a, 23.8 along b and 28.2 along c, with a harmonic mean of 21.0."]}, "run_times": {"this_property": ["r²SCAN single point with band energies, 10 runs (20 atoms, 96 k-points): from 16 s (bands at 39 k-points) to 2.6 min (bands at 684 k-points) on 16 vCPUs (Intel Xeon), summing to 17 min.", "BoltzTraP2, band interpolation and Boltzmann transport, 5 runs (20 atoms): from 2 s (6 bands, 39 irreducible k-points) to 13 s (7 bands, 1,367 irreducible k-points) on 4 vCPUs (AMD EPYC), summing to 28 s.", "Together these used 4.6 vCPU-hours."]}}